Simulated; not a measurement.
{"material": "amorphous SiO₂/largely crystalline HfO₂ with an oxide layer of 75% Sc and 25% In", "family": "dipole layers between amorphous silica and largely crystalline hafnia", "design": {"dopant": "Sc", "codopant": "In", "share": 25}, "added_cations_1e14_per_cm2": {"In": 1.81, "Sc": 5.44}, "method": "Learned potentials made this structure. NEP89 quenched the two films, and PET-MAD relaxed them, and then, with every mass set to 25 u, melted the middle of the stack at 5000 K, held it at 3200 K for 4.5 ps, cooled it to 1400 K in 9 ps and then to 100 K, and relaxed it. r²SCAN at 500 eV (PAW, Γ point, dipole correction) then relaxed it for up to 12 steps, towards 0.12 eV/Å. Atoms tagged 0 stayed where the potentials put them, and those tagged 2 moved as one body. The undoped stacks' and crystalline oxides' values were calculated beforehand in the DFT code, with the same PAW files. A threshold shift is the vacuum step of a blank, which is the same stack with a layer of HfO₂, less this stack's.", "check_against_measurements": "This method missed its check: for six elements, differences between mean shifts were 0.32 V off, where 0.25 was allowed and predicting no change gives 0.44. That supports a large change's direction, and not its size. The other quantities are unchecked. No measured shift was compared for In. Measured with Sc alone, in other stacks: −0.05 V for a whole film of its oxide, with fixed charge taken out (Adachi et al., ECS Transactions 11(4), 157, 2007).", "limits": "There is no silicon channel, gate metal or fixed charge, and the layer was put at the interface by hand. The potentials have no explicit long-range electrostatics. PET-MAD's energies favour large dipoles more than r²SCAN's do, so it probably exaggerates differences between layers. The slab's free faces can set its gap. The melt's height is fixed by an assumed volume for each oxide, which the added thickness mostly repeats.", "note": "This is one small glass. Its step scatters from glass to glass by 0.6 to 1.2 V, depending on the layer, so only the mean of many is a prediction. A state's shares are as the DFT code divides it among the atoms, and another division would give other shares.", "zero_of_the_shifts": "The blank only adds HfO₂ to HfO₂, which should shift nothing, yet its vacuum step lies 0.26 ± 0.05 V from that of the stack with no layer, for an unknown cause. So the zero of these shifts is unsure by about that much, and those from the blank were mostly more negative than the measured ones. This layer's mean shift is negative from the blank and positive from the stack with no layer, so the calculation doesn't show which way it moves a threshold.", "threshold_shift_of_all_cells_V": {"mean": -0.006, "standard_error": 0.071, "cells": 124, "mean_from_the_stack_with_no_layer": 0.261}, "r2SCAN": {"vacuum_step_hafnia_less_silica_eV": -1.404, "slab_gap_eV": 4.15, "highest_filled_state_shares": {"O": 0.95, "Si": 0.03, "Hf": 0.0, "Sc": 0.02, "In": 0.01}, "lowest_empty_state_shares": {"O": 0.44, "Si": 0.01, "Hf": 0.21, "Sc": 0.22, "In": 0.12}, "threshold_shift_V": -0.387, "largest_force_left_eV_per_angstrom": 0.352, "dopants": {"In": {"effective_coordination_number": 5.08, "oxygen_bond_angstrom": 2.111, "share_of_its_oxygens_on_Si": 0.36, "share_of_its_oxygens_on_Hf": 0.64}, "Sc": {"effective_coordination_number": 5.06, "oxygen_bond_angstrom": 2.089, "share_of_its_oxygens_on_Si": 0.54, "share_of_its_oxygens_on_Hf": 0.54}}, "Si_O_Si_bridges": 42, "oxygens_on_one_Si": 13, "O_O_bonds": 0}, "structure_from_the_learned_potentials": {"cell_angstrom": [10.5, 10.5, 28.0], "elements": "O O Si O Si O Si O O O O Si O Si O O Si O O O O O O Si O O O O Si O O O Si Si Si O O Si O O Si O Si O O Si Si O O Si O Si Si O Si Si O O O O O O O O O O O Si O O Si Si Hf O O Hf O Hf Hf O O O O O O Hf O Hf O O O O O Hf Hf O Hf Hf O O Hf Hf O O Hf Hf Hf O O Hf O Hf O O O O O O Hf Hf O O O Hf O Hf O O O O O O O O O O O O Hf O O O Hf Hf O O O O O Sc Sc Sc O O O In Sc In O O Sc O Sc O", "tags": "11100011000100101010111111001111011110100100110001010000101110011011010122222211221222221121222212211121121121211122221212121121112111112112112111111111111111111111", "positions_angstrom": [[8.047, 2.998, 10.184], [3.707, 5.268, 10.03], [9.035, 2.845, 11.489], [10.055, 2.446, 8.802], [4.059, 4.326, 5.852], [10.076, 6.903, 7.644], [3.548, 4.874, 13.827], [7.756, 9.776, 11.968], [9.13, 8.247, 5.765], [6.52, 6.773, 7.607], [8.006, 0.011, 5.697], [4.669, 9.187, 10.499], [5.602, 4.932, 5.786], [1.937, 6.441, 5.544], [1.365, 7.385, 9.537], [5.473, 0.71, 6.434], [4.837, 5.235, 11.257], [7.048, 4.171, 7.839], [5.266, 6.565, 12.03], [9.766, 10.467, 7.55], [8.962, 0.314, 9.97], [5.431, 8.091, 9.612], [4.723, 0.128, 9.722], [3.708, 1.362, 9.29], [4.434, 2.822, 9.253], [9.088, 4.366, 12.113], [3.003, 5.303, 5.006], [2.064, 6.485, 7.169], [8.708, 9.381, 10.69], [8.516, 1.807, 12.55], [1.986, 3.474, 9.074], [2.02, 2.552, 13.025], [3.913, 1.186, 6.278], [9.534, 5.431, 10.891], [7.307, 4.303, 9.511], [5.075, 9.162, 12.178], [4.253, 4.29, 12.491], [9.46, 9.825, 6.06], [6.031, 4.512, 10.45], [7.665, 1.368, 7.892], [1.809, 9.397, 5.801], [8.211, 5.626, 9.948], [6.841, 5.403, 6.783], [6.835, 9.361, 7.81], [8.015, 8.246, 9.724], [0.537, 3.322, 9.679], [6.793, 7.977, 8.666], [0.389, 10.054, 5.276], [3.007, 0.001, 5.569], [3.478, 9.369, 12.659], [3.948, 2.685, 5.56], [3.461, 4.109, 8.903], [1.074, 7.456, 8.004], [0.328, 6.162, 5.239], [9.141, 1.09, 8.566], [9.542, 6.713, 6.117], [6.034, 3.767, 15.837], [3.537, 4.511, 7.333], [10.436, 6.34, 11.852], [4.288, 8.758, 14.838], [0.039, 4.836, 9.782], [3.166, 1.264, 7.724], [1.465, 8.93, 7.364], [9.034, 0.044, 14.247], [3.096, 8.978, 10.987], [2.218, 7.992, 5.039], [10.045, 8.802, 11.324], [7.874, 0.411, 13.124], [8.254, 5.712, 6.004], [2.589, 1.386, 10.474], [6.946, 0.243, 6.94], [2.096, 1.29, 12.033], [9.758, 8.687, 22.557], [2.755, 2.189, 20.988], [8.004, 4.593, 22.983], [8.007, 0.779, 21.468], [9.753, 2.192, 20.985], [4.506, 0.779, 21.471], [4.531, 4.784, 16.718], [3.037, 6.156, 17.058], [2.755, 7.437, 20.972], [1.006, 9.831, 22.989], [9.072, 6.296, 17.26], [8.01, 9.836, 22.989], [9.757, 4.91, 21.169], [6.257, 8.688, 22.561], [6.255, 10.164, 21.179], [1.008, 6.025, 21.451], [7.26, 7.782, 14.84], [6.279, 5.784, 17.297], [4.503, 9.835, 22.994], [7.677, 8.736, 18.765], [9.762, 7.438, 20.969], [2.757, 3.443, 22.57], [6.256, 3.446, 22.565], [8.004, 2.15, 22.94], [2.869, 2.058, 18.858], [9.755, 3.444, 22.567], [9.758, 10.164, 21.173], [8.135, 2.578, 15.575], [4.212, 9.95, 16.483], [7.866, 4.525, 16.424], [4.508, 2.148, 22.945], [3.942, 3.445, 17.989], [6.252, 7.156, 18.818], [1.007, 0.778, 21.467], [9.813, 2.173, 18.899], [0.949, 6.164, 19.056], [1.006, 7.389, 22.927], [9.523, 7.605, 18.785], [1.007, 4.587, 22.985], [9.852, 1.647, 15.458], [0.845, 0.308, 12.09], [4.405, 6.41, 19.336], [6.256, 4.911, 21.163], [8.009, 7.395, 22.922], [6.252, 2.19, 20.984], [2.758, 4.908, 21.171], [2.59, 7.332, 18.707], [8.007, 6.028, 21.449], [9.916, 0.954, 17.286], [4.508, 4.592, 22.985], [1.149, 3.224, 18.518], [2.756, 8.686, 22.559], [0.968, 0.866, 19.323], [9.047, 7.447, 15.575], [1.002, 2.144, 22.942], [4.199, 1.133, 15.374], [0.953, 8.67, 19.017], [4.404, 6.062, 14.666], [6.258, 7.441, 20.97], [2.286, 8.433, 13.275], [0.782, 6.151, 15.744], [5.088, 8.809, 18.13], [8.05, 1.021, 19.32], [9.137, 3.718, 17.797], [4.51, 7.394, 22.922], [8.004, 6.288, 19.441], [6.405, 10.434, 18.785], [2.756, 10.162, 21.176], [3.431, 3.842, 15.092], [9.888, 8.728, 16.967], [4.507, 6.027, 21.45], [0.952, 10.032, 17.548], [2.154, 5.658, 13.562], [6.497, 0.714, 13.816], [4.596, 0.841, 19.357], [10.322, 7.692, 14.076], [8.814, 5.395, 14.899], [1.221, 7.849, 11.328], [2.448, 2.012, 14.88], [5.652, 7.593, 13.774], [2.7, 0.667, 17.391], [1.055, 0.31, 15.258], [0.654, 3.123, 15.504], [0.601, 4.791, 17.287], [0.116, 5.544, 13.836], [0.344, 9.62, 13.622], [6.123, 0.388, 16.899], [0.13, 2.652, 11.122], [6.132, 1.778, 15.4], [2.488, 8.643, 16.91], [2.566, 7.176, 15.279], [3.282, 0.44, 12.88]]}, "structure_after_r2SCAN": {"cell_angstrom": [10.5, 10.5, 28.0], "elements": "O O Si O Si O Si O O O O Si O Si O O Si O O O O O O Si O O O O Si O O O Si Si Si O O Si O O Si O Si O O Si Si O O Si O Si Si O Si Si O O O O O O O O O O O Si O O Si Si Hf O O Hf O Hf Hf O O O O O O Hf O Hf O O O O O Hf Hf O Hf Hf O O Hf Hf O O Hf Hf Hf O O Hf O Hf O O O O O O Hf Hf O O O Hf O Hf O O O O O O O O O O O O Hf O O O Hf Hf O O O O O Sc Sc Sc O O O In Sc In O O Sc O Sc O", "tags": "11100011000100101010111111001111011110100100110001010000101110011011010122222211221222221121222212211121121121211122221212121121112111112112112111111111111111111111", "positions_angstrom": [[7.962, 2.926, 10.117], [3.793, 5.406, 9.898], [8.887, 2.856, 11.461], [10.055, 2.446, 8.802], [4.059, 4.326, 5.852], [10.076, 6.903, 7.644], [3.088, 5.13, 13.542], [7.608, 9.77, 11.771], [9.13, 8.247, 5.765], [6.52, 6.773, 7.607], [8.006, 0.011, 5.697], [4.539, 9.123, 10.482], [5.602, 4.932, 5.786], [1.937, 6.441, 5.544], [1.268, 7.331, 9.562], [5.473, 0.71, 6.434], [4.831, 5.246, 11.177], [7.048, 4.171, 7.839], [5.461, 6.523, 11.888], [9.766, 10.467, 7.55], [8.987, 0.323, 9.964], [5.43, 8.125, 9.587], [4.511, 0.103, 9.767], [3.541, 1.336, 9.294], [4.185, 2.828, 9.361], [8.718, 4.367, 12.076], [3.003, 5.303, 5.006], [2.064, 6.485, 7.169], [8.73, 9.369, 10.634], [8.433, 1.792, 12.569], [1.814, 3.811, 9.146], [2.158, 2.76, 12.638], [3.913, 1.186, 6.278], [9.135, 5.507, 10.881], [7.132, 4.208, 9.503], [4.994, 9.184, 12.106], [4.018, 4.513, 12.394], [9.46, 9.825, 6.06], [5.896, 4.224, 10.523], [7.665, 1.368, 7.892], [1.809, 9.397, 5.801], [7.822, 5.644, 9.941], [6.841, 5.403, 6.783], [6.835, 9.361, 7.81], [8.088, 8.217, 9.664], [0.357, 3.505, 9.668], [6.793, 7.977, 8.666], [0.389, 10.054, 5.276], [3.007, 0.001, 5.569], [3.381, 9.397, 12.734], [3.948, 2.685, 5.56], [3.362, 4.179, 8.908], [1.074, 7.456, 8.004], [0.328, 6.162, 5.239], [9.141, 1.09, 8.566], [9.542, 6.713, 6.117], [5.486, 4.026, 15.494], [3.537, 4.511, 7.333], [9.895, 6.457, 11.892], [4.038, 9.154, 14.357], [-0.335, 4.949, 9.765], [3.166, 1.264, 7.724], [1.465, 8.93, 7.364], [8.601, -0.078, 14.119], [3.033, 8.73, 11.025], [2.218, 7.992, 5.039], [10.086, 8.906, 11.353], [7.558, 0.385, 12.928], [8.254, 5.712, 6.004], [2.209, 1.327, 10.221], [6.946, 0.243, 6.94], [1.927, 1.38, 11.828], [9.261, 8.973, 22.213], [2.258, 2.475, 20.644], [7.506, 4.879, 22.639], [7.51, 1.065, 21.124], [9.256, 2.478, 20.641], [4.008, 1.065, 21.127], [3.996, 5.087, 16.424], [2.512, 6.463, 16.798], [2.258, 7.723, 20.628], [0.509, 10.117, 22.645], [8.746, 6.576, 17.024], [7.512, 10.122, 22.645], [9.26, 5.196, 20.825], [5.76, 8.974, 22.217], [5.758, 10.45, 20.835], [0.511, 6.311, 21.107], [6.928, 8.037, 14.647], [5.795, 6.048, 16.959], [4.006, 10.121, 22.65], [7.154, 9.043, 18.436], [9.264, 7.724, 20.625], [2.26, 3.729, 22.226], [5.759, 3.732, 22.221], [7.507, 2.436, 22.596], [2.386, 2.32, 18.519], [9.258, 3.73, 22.223], [9.261, 10.45, 20.829], [7.623, 2.779, 15.354], [3.718, 10.221, 16.094], [7.325, 4.724, 16.122], [4.011, 2.434, 22.601], [3.454, 3.725, 17.69], [5.755, 7.439, 18.476], [0.509, 1.064, 21.123], [9.28, 2.373, 18.523], [0.533, 6.467, 18.869], [0.509, 7.675, 22.583], [8.996, 8.002, 18.499], [0.51, 4.873, 22.641], [9.272, 1.772, 14.909], [0.501, 0.776, 12.212], [3.935, 6.684, 19.001], [5.759, 5.197, 20.819], [7.512, 7.681, 22.578], [5.755, 2.476, 20.64], [2.261, 5.194, 20.827], [2.145, 7.674, 18.385], [7.51, 6.314, 21.105], [9.451, 1.285, 16.855], [4.011, 4.878, 22.641], [0.645, 3.424, 18.1], [2.259, 8.972, 22.215], [0.454, 1.125, 18.97], [8.709, 7.654, 15.303], [0.505, 2.43, 22.598], [3.688, 1.42, 15.008], [0.503, 8.959, 18.64], [3.86, 6.367, 14.376], [5.761, 7.726, 20.626], [1.985, 8.584, 13.179], [0.375, 5.934, 15.462], [4.554, 9.09, 17.777], [7.541, 1.278, 18.962], [8.582, 3.996, 17.562], [4.013, 7.68, 22.578], [7.503, 6.604, 19.093], [5.874, 10.73, 18.422], [2.259, 10.448, 20.832], [2.814, 4.18, 14.854], [9.375, 9.028, 16.692], [4.01, 6.312, 21.106], [0.473, 10.356, 17.153], [1.696, 5.837, 13.057], [6.18, 0.918, 13.461], [4.102, 1.127, 19.032], [10.298, 7.894, 14.165], [8.323, 5.612, 14.666], [1.134, 7.55, 11.427], [1.944, 2.316, 14.502], [5.424, 7.63, 13.542], [2.275, 0.912, 17.095], [0.618, 0.604, 15.032], [-0.048, 3.302, 14.457], [-0.038, 5.182, 17.313], [-0.336, 5.21, 13.719], [0.103, 9.744, 13.385], [5.592, 0.688, 16.541], [-0.016, 2.892, 11.141], [5.624, 2.042, 14.986], [1.989, 8.926, 16.455], [1.785, 7.328, 14.978], [3.076, 0.45, 12.541]]}, "run_times": ["melt and quench of 2 cells with the learned potential PET-MAD, 64 runs (164 atoms): 2,433 to 5,319 s each on 4 vCPUs (AMD EPYC, Intel Xeon).", "r²SCAN relaxation, 126 runs (164 atoms): 102 to 1,076 s each on 16 vCPUs (AMD EPYC, Intel Xeon).", "HSE06 single point, 4 runs (164 atoms): 652 to 1,494 s each on 16 vCPUs (AMD EPYC, Intel Xeon)."]}